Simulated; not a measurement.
{"formula": "SiC", "crystal": "4H-SiC", "space_group": "P6_3mc", "property": "how much a point defect lowers the lattice thermal conductivity", "of": {"defect": "Co on C's site", "site": "2a (0, 0, 0.1874)", "charge": -1, "unpaired_electrons": 0, "guest's_distance_from_that_site_in_r²SCAN_Å": 1.59, "masses_amu": {"Co": 58.9, "C": 12.0}, "1e20_per_cm3_as_percent_of_the_atoms": 0.1}, "series": ["Defects on C's site in 4H-SiC, at a charge of −1, as scatterers of heat", "Co on C's site in 4H-SiC, at each charge, as a scatterer of heat", "Co on C's site in different crystals, at a charge of −1, as a scatterer of heat"], "method": {"programs": "VASP 6.6.1 for the forces, phono3py 4.13 for three-phonon scattering and the Boltzmann equation, FourPhonon 1.3 for four-phonon scattering, and our own scripts for the sum over the three lowest branches, isotope scattering (by Tamura's formula), relaxations, force constants and T-matrix", "steps": ["The defect's spin and starting structure were taken from a separate search of ours in VASP, among several structures. By that search's energies in r²SCAN, set against HSE06's band edges, this is its stable charge for Fermi levels from 2.6 to 3.14 eV above the valence-band top, in a gap of 3.14 eV.", "It was relaxed in r²SCAN in supercells of 72 and 256 sites, and from r²SCAN's structure in HSE06 and in PBEsol in 72, each at that method's own lattice constants, in a uniform background charge. Since one k-point can distort a defect in the small supercell, r²SCAN relaxed it there with 3 symmetric ones, and the force that one alone then leaves was taken out of the other two methods' relaxations. Its distances and stretching constants are given for the large supercell in r²SCAN, and for the small one in the other two.", "In each of those, force constants were calculated for the guest and its first neighbours, and for any far-moved or spin-bearing atoms and their neighbours, by moves of ±0.02 Å, with symmetry used for equivalent atoms. In r²SCAN's small supercell that was done for the nearest 21 atoms, out to about the second neighbours, and every method takes the outer ones' part from there. HSE06 and PBEsol take the change from the small supercell to the large one from r²SCAN. Further out, to about 8 Å, the change in the force constants comes from the defect's strain and the pure crystal's third-order constants.", "Each phonon's rate of scattering is the T-matrix's, which holds to all orders for one defect in an endless crystal (after Mingo and others, 2010). It's averaged over the defect's orientations, multiplied by the concentration, and added to the phonon's other rates. A rate that is given for a frequency is a weighted mean over the phonons within about 12% of it, each scaled to it as the fourth power (or within about 20% and as the square, for the pure crystal's). So near a sharp resonance it can be far from the rate at that very frequency. Mass and bonds interfere, so their separate parts don't add up to the whole. A resonance here is a frequency at which one scattering channel's phase shift rises through an odd multiple of π/2, where that channel scatters as strongly as it can. It may be sharp or very broad, and is counted only if the shift goes on by at least 0.1π before it falls back. The shifts are found with the crystal's spectrum smoothed over about 0.2% of its highest frequency, so a resonance that needs a sharper feature of that spectrum, such as a flat band's edge, isn't counted. In 200 tests on coarser grids of frequencies and wavevectors, 96% gave the same result within 3%. In the others the lowest resonance moved by up to 60%, or was found on only one grid.", "The pure crystal was relaxed in each method, at 0 K and with no thermal expansion. HSE06's was relaxed in r²SCAN with the hybrid's change in the forces and stress added, as found in a supercell of 72 atoms.", "Its harmonic force constants come from moving each atom by ±0.02 Å, in r²SCAN in a supercell of 256 atoms. HSE06's and PBEsol's are those, plus the method's own difference from r²SCAN in 72 atoms. Each supercell has one k-point, away from Γ, and a cutoff of 420 eV. The dipoles' long-range part has VASP's Born charges in PBEsol, and the electronic permittivity in r²SCAN from our DFT code. It's multiplied by 1.02 in HSE06 and 0.92 in PBEsol, as fitted to their distant force constants.", "Its third- and fourth-order constants were fitted to the forces in small, randomly shaken supercells, in r²SCAN and in PBEsol. HSE06 has no fit of its own. It takes r²SCAN's, with the third order multiplied by 1.03, the ratio of the two methods' cubic forces in one shaken supercell.", "The conductivity is the lattice's alone, with three-phonon, four-phonon and natural isotope scattering, and is a mean over directions unless one is named. Relaxation times were summed over a mesh of 3,703 wavevectors, except in the three lowest branches, which our own script summed over 6,000 distinct ones that crowd towards Γ. There the three- and four-phonon rates are interpolated, with the three-phonon ones near Γ calculated on meshes two and four times as fine. For longer waves than were calculated, both are taken to fall as the square of the frequency. What the full solution of the Boltzmann equation adds to the relaxation times' result was taken from a mesh of 1,125 wavevectors, and the tunnelling between branches was added."], "known_error": "This method missed our pass mark against measurements at 300 K. For 11 impurities that give few free carriers, r²SCAN's added thermal resistivity is typically off by a factor of 1.6, either way, where the mark was 1.5. The worst three are off by 2.5 to 3, and the conductivity itself typically by 22%. Of 21 pairs of their samples that differ clearly, 15 are in the right order. A twelfth impurity gave no result. It's much worse for dopants that give free carriers. For five in Si, 3C-SiC and GaN, the measured added resistivity is typically four times r²SCAN's, and can be far more, probably because the carriers' own scattering is left out. So these values aren't those of a crystal with that many free carriers. The change in the force constants is cut off beyond the nearest atoms, in every method alike. Against r²SCAN's own forces for a frozen sound wave, on ten dopants, that put the bonds' part of the scattering off by about 10% in the middle of the acoustic band, and by a typical factor of 1.5 (2.7 at worst) at the lowest frequencies tested, either way. Against published calculations of 12 defects, r²SCAN's added resistivity is within 40% for nine. For three shallow dopants it's about two to four times smaller than theirs, which we haven't explained."}, "results": {"r²SCAN": {"mean_conductivity_at_300_K_without_free_carriers_W_per_m_K": {"pure": 412, "1e17 per cm³": 409, "1e18 per cm³": 388, "1e19 per cm³": 289, "1e20 per cm³": 136, "1e21 per cm³": 45.4}, "defects_per_cm3_that_lower_it_by": {"a tenth": 1.9e+18, "half": 3.3e+19}, "with_1e20_defects_per_cm3": {"fall_at_300_K_percent": 67, "added_thermal_resistivity_at_300_K_m_K_per_kW": 4.9, "conductivity_at_300_K_with_part_of_the_scattering_W_per_m_K": {"the change of mass alone": 215, "the change of the bonds alone": 159}, "other_conductivities_W_per_m_K": {"across c, at 300 K": {"pure": 438, "with_defects": 136}, "along c, at 300 K": {"pure": 361, "with_defects": 136}, "at 200 K": {"pure": 898, "with_defects": 218}, "at 400 K": {"pure": 260, "with_defects": 103}, "at 600 K": {"pure": 150, "with_defects": 73.1}, "with boundaries that limit free paths to 20 nm, at 300 K": {"pure": 32.1, "with_defects": 21.1}, "with boundaries that limit free paths to 100 nm, at 300 K": {"pure": 93.8, "with_defects": 38.6}, "with boundaries that limit free paths to 1000 nm, at 300 K": {"pure": 233, "with_defects": 63.6}}, "below_which_half_of_the_heat_is_carried_by_relaxation_times_at_300_K": {"frequency_THz": {"pure": 5.1}, "free_path_nm": {"pure": 700}}, "mean_scattering_rates_of_phonons_at_300_K_per_ns": {"2 THz": {"by_the_defects": 0.96, "by_their_mass_alone": 0.22, "by_their_bonds_alone": 0.69, "in_the_pure_crystal": 1.9}, "3 THz": {"by_the_defects": 6.9, "by_their_mass_alone": 1.3, "by_their_bonds_alone": 4.5, "in_the_pure_crystal": 6.6}, "4 THz": {"by_the_defects": 41, "by_their_mass_alone": 5.6, "by_their_bonds_alone": 22, "in_the_pure_crystal": 6.6}, "6 THz": {"by_the_defects": 300, "by_their_mass_alone": 77, "by_their_bonds_alone": 150, "in_the_pure_crystal": 22}, "8 THz": {"by_the_defects": 170, "by_their_mass_alone": 130, "by_their_bonds_alone": 160, "in_the_pure_crystal": 30}, "12 THz": {"by_the_defects": 180, "by_their_mass_alone": 53, "by_their_bonds_alone": 160, "in_the_pure_crystal": 100}}}, "lowest_resonance": {"frequency_THz": 5.3}, "the_guest's_neighbours": [{"to": "1 C", "distance_Å": 2.05, "stretching_constant_eV_per_Å2": 8.0}, {"to": "3 Si", "distance_Å": 2.09, "stretching_constant_eV_per_Å2": 12.5}, {"to": "2 C", "distance_Å": 2.1, "stretching_constant_eV_per_Å2": 5.8}, {"to": "2 Si", "distance_Å": 2.41, "stretching_constant_eV_per_Å2": 2.4}, {"to": "1 Si", "distance_Å": 2.44, "stretching_constant_eV_per_Å2": 1.8}, {"to": "1 Si", "distance_Å": 3.49, "stretching_constant_eV_per_Å2": 0.0}], "C's_neighbours_in_the_pure_crystal": [{"to": "4 Si", "distance_Å": 1.89, "stretching_constant_eV_per_Å2": 10.1}], "principal_stiffnesses_against_moving_that_atom_alone_eV_per_Å2": {"Co": [20.4, 22.5, 24.8], "C in the pure crystal": [25.3, 25.3, 25.5]}}, "HSE06": {"mean_conductivity_at_300_K_without_free_carriers_W_per_m_K": {"pure": 454, "1e17 per cm³": 450, "1e18 per cm³": 424, "1e19 per cm³": 310, "1e20 per cm³": 143, "1e21 per cm³": 47.3}, "defects_per_cm3_that_lower_it_by": {"a tenth": 1.7e+18, "half": 3e+19}, "with_1e20_defects_per_cm3": {"fall_at_300_K_percent": 69, "added_thermal_resistivity_at_300_K_m_K_per_kW": 4.8, "conductivity_at_300_K_with_part_of_the_scattering_W_per_m_K": {"the change of mass alone": 229, "the change of the bonds alone": 167}, "other_conductivities_W_per_m_K": {"across c, at 300 K": {"pure": 482, "with_defects": 142}, "along c, at 300 K": {"pure": 396, "with_defects": 144}, "at 200 K": {"pure": 973, "with_defects": 226}, "at 400 K": {"pure": 287, "with_defects": 109}, "at 600 K": {"pure": 165, "with_defects": 77.7}, "with boundaries that limit free paths to 20 nm, at 300 K": {"pure": 33.0, "with_defects": 21.6}, "with boundaries that limit free paths to 100 nm, at 300 K": {"pure": 98.2, "with_defects": 39.8}, "with boundaries that limit free paths to 1000 nm, at 300 K": {"pure": 251, "with_defects": 65.8}}, "below_which_half_of_the_heat_is_carried_by_relaxation_times_at_300_K": {"frequency_THz": {"pure": 5.1}, "free_path_nm": {"pure": 820}}, "mean_scattering_rates_of_phonons_at_300_K_per_ns": {"2 THz": {"by_the_defects": 0.96, "by_their_mass_alone": 0.22, "by_their_bonds_alone": 0.69, "in_the_pure_crystal": 1.8}, "3 THz": {"by_the_defects": 6.8, "by_their_mass_alone": 1.3, "by_their_bonds_alone": 4.5, "in_the_pure_crystal": 6.0}, "4 THz": {"by_the_defects": 40, "by_their_mass_alone": 5.6, "by_their_bonds_alone": 22, "in_the_pure_crystal": 5.9}, "6 THz": {"by_the_defects": 300, "by_their_mass_alone": 77, "by_their_bonds_alone": 150, "in_the_pure_crystal": 20}, "8 THz": {"by_the_defects": 170, "by_their_mass_alone": 120, "by_their_bonds_alone": 160, "in_the_pure_crystal": 30}, "12 THz": {"by_the_defects": 180, "by_their_mass_alone": 52, "by_their_bonds_alone": 160, "in_the_pure_crystal": 91}}}, "lowest_resonance": {"frequency_THz": 5.4}, "the_guest's_neighbours": [{"to": "1 C", "distance_Å": 2.04, "stretching_constant_eV_per_Å2": 8.4}, {"to": "1 Si", "distance_Å": 2.07, "stretching_constant_eV_per_Å2": 13.9}, {"to": "2 C", "distance_Å": 2.07, "stretching_constant_eV_per_Å2": 6.5}, {"to": "2 Si", "distance_Å": 2.09, "stretching_constant_eV_per_Å2": 12.8}, {"to": "2 Si", "distance_Å": 2.41, "stretching_constant_eV_per_Å2": 2.5}, {"to": "1 Si", "distance_Å": 2.43, "stretching_constant_eV_per_Å2": 1.9}, {"to": "1 Si", "distance_Å": 3.44, "stretching_constant_eV_per_Å2": 0.1}], "C's_neighbours_in_the_pure_crystal": [{"to": "4 Si", "distance_Å": 1.88, "stretching_constant_eV_per_Å2": 10.6}], "principal_stiffnesses_against_moving_that_atom_alone_eV_per_Å2": {"Co": [21.8, 23.3, 25.4], "C in the pure crystal": [26.1, 26.1, 26.2]}}, "PBEsol": {"mean_conductivity_at_300_K_without_free_carriers_W_per_m_K": {"pure": 415, "1e17 per cm³": 411, "1e18 per cm³": 382, "1e19 per cm³": 272, "1e20 per cm³": 124, "1e21 per cm³": 40.9}, "defects_per_cm3_that_lower_it_by": {"a tenth": 1.4e+18, "half": 2.6e+19}, "with_1e20_defects_per_cm3": {"fall_at_300_K_percent": 70, "added_thermal_resistivity_at_300_K_m_K_per_kW": 5.7, "conductivity_at_300_K_with_part_of_the_scattering_W_per_m_K": {"the change of mass alone": 211, "the change of the bonds alone": 143}, "other_conductivities_W_per_m_K": {"across c, at 300 K": {"pure": 440, "with_defects": 123}, "along c, at 300 K": {"pure": 363, "with_defects": 125}, "at 200 K": {"pure": 888, "with_defects": 193}, "at 400 K": {"pure": 262, "with_defects": 95.0}, "at 600 K": {"pure": 151, "with_defects": 68.3}, "with boundaries that limit free paths to 20 nm, at 300 K": {"pure": 31.6, "with_defects": 20.6}, "with boundaries that limit free paths to 100 nm, at 300 K": {"pure": 92.0, "with_defects": 37.1}, "with boundaries that limit free paths to 1000 nm, at 300 K": {"pure": 230, "with_defects": 59.0}}, "below_which_half_of_the_heat_is_carried_by_relaxation_times_at_300_K": {"frequency_THz": {"pure": 4.9}, "free_path_nm": {"pure": 850}}, "mean_scattering_rates_of_phonons_at_300_K_per_ns": {"2 THz": {"by_the_defects": 1.4, "by_their_mass_alone": 0.26, "by_their_bonds_alone": 1.0, "in_the_pure_crystal": 2.2}, "3 THz": {"by_the_defects": 11, "by_their_mass_alone": 1.6, "by_their_bonds_alone": 7.9, "in_the_pure_crystal": 6.0}, "4 THz": {"by_the_defects": 97, "by_their_mass_alone": 7.0, "by_their_bonds_alone": 52, "in_the_pure_crystal": 5.8}, "6 THz": {"by_the_defects": 240, "by_their_mass_alone": 100, "by_their_bonds_alone": 110, "in_the_pure_crystal": 23}, "8 THz": {"by_the_defects": 170, "by_their_mass_alone": 93, "by_their_bonds_alone": 160, "in_the_pure_crystal": 35}, "12 THz": {"by_the_defects": 180, "by_their_mass_alone": 50, "by_their_bonds_alone": 160, "in_the_pure_crystal": 100}}}, "lowest_resonance": {"frequency_THz": 4.7}, "the_guest's_neighbours": [{"to": "1 C", "distance_Å": 2.03, "stretching_constant_eV_per_Å2": 8.3}, {"to": "2 C", "distance_Å": 2.06, "stretching_constant_eV_per_Å2": 6.4}, {"to": "3 Si", "distance_Å": 2.11, "stretching_constant_eV_per_Å2": 11.5}, {"to": "2 Si", "distance_Å": 2.39, "stretching_constant_eV_per_Å2": 2.7}, {"to": "1 Si", "distance_Å": 2.41, "stretching_constant_eV_per_Å2": 2.2}, {"to": "1 Si", "distance_Å": 3.48, "stretching_constant_eV_per_Å2": 0.4}], "C's_neighbours_in_the_pure_crystal": [{"to": "4 Si", "distance_Å": 1.89, "stretching_constant_eV_per_Å2": 10.2}], "principal_stiffnesses_against_moving_that_atom_alone_eV_per_Å2": {"Co": [18.3, 22.0, 23.8], "C in the pure crystal": [24.3, 24.3, 24.3]}}}, "agreement": "At 300 K, 1e20 of these defects per cm³ lower the mean conductivity by 67% in r²SCAN, 69% in HSE06 and 70% in PBEsol. So the methods agree closely on the added resistivity, whose largest value is 1.18 times the smallest. Beside that of the C that it replaces, the guest's mean stiffness is 11% lower in r²SCAN, 10% lower in HSE06 and 12% lower in PBEsol. In every method the change of the bonds alone scatters more than that of mass. The lowest resonance is at 5.3 THz in r²SCAN, 5.4 THz in HSE06 and 4.7 THz in PBEsol.", "structure": {"host": {"cell_in_Å": {"r²SCAN": {"a": 3.076, "c": 10.071}, "HSE06": {"a": 3.069, "c": 10.048}, "PBEsol": {"a": 3.079, "c": 10.08}}, "sites_in_r²SCAN": [["Si", "2a", 0.0, 0.0, 0.0], ["Si", "2b", 0.3333, 0.6667, 0.25], ["C", "2a", 0.0, 0.0, 0.1874], ["C", "2b", 0.3333, 0.6667, 0.4381]], "starting_structure": "a calculated one from the Alexandria database"}, "the_guest's_place_in_r²SCAN_as_fractions_of_the_cell": [0.557, 0.278, 0.132], "nearby_atoms_in_r²SCAN_in_Å_from_the_guest_with_x_along_a_and_y_in_the_plane_of_a_and_b": [["Co", 0.0, 0.0, 0.0], ["C", 0.4, 0.23, -2.0], ["Si", -1.6, -0.93, -0.97], ["Si", -1.26, 1.14, 1.23], ["Si", 0.36, -1.66, 1.23], ["C", 1.89, -0.73, 0.55], ["C", 0.31, 2.0, 0.55], ["Si", 1.84, -0.73, -1.38], ["Si", 0.28, 1.96, -1.38], ["Si", 1.83, 1.06, 1.22]]}, "notes": {"on all the methods": ["These values are for this defect alone, spread at random, with no clusters or precipitates. The higher concentrations may be far more than the crystal can dissolve.", "A charged defect comes with free carriers or with other defects that balance its charge, and their own scattering is left out, as is any heat that carriers conduct. For a shallow dopant, the free carriers can scatter more than the dopant does.", "The charge's pull on the ions is included only within the supercell. In 16 tests in r²SCAN, carrying it on to 11 Å by Coulomb's law typically raised the added resistivity by about 10% (from −4 to +21%), so it's probably a little low here, unless other charges screen that pull. The rates at the lowest frequencies typically rose by half, and at most nearly threefold, while some others fell. In 56 more tests it moved the lowest resonance by over 10% in about a tenth, and at most by a factor of two.", "In r²SCAN the guest has moved 1.6 Å off the site of the C that it replaces, so it isn't a plain substitution, and is more like an interstitial beside a vacancy.", "Spin–orbit coupling is left out.", "In r²SCAN, the added resistivity at 1e20 per cm³ changes by 3.7% without the finest mesh of wavevectors, by relaxation times, and by 0.35% if the second neighbours' own force constants come from the strain alone.", "In the small supercell, one k-point leaves a force of up to 0.16 eV/Å in r²SCAN on the structure that was relaxed with several. So the defect feels its periodic images strongly there, and the other methods' differences from r²SCAN are less sure.", "The pure crystal's own force constants and scattering rates were calculated once beforehand, in 392 core-hours, which the runs below leave out.", "VASP prints its BRMIX warning once in a charged cell's first, rough run, since that starts from neutral atoms' density. That one is harmless."]}, "run_times": ["r²SCAN relaxation in VASP, 3 runs (72 to 256 atoms): 791 to 1,832 s each on 32 vCPUs (AMD EPYC, Intel Xeon).", "r²SCAN relaxation in VASP (72 atoms): 97 s on 16 vCPUs (AMD EPYC).", "r²SCAN force constants in VASP, 2 runs (72 atoms): 409 to 2,500 s each on 16 vCPUs (AMD EPYC).", "the change in the force constants, and the supercell's stability, 8 runs: 1 to 3 s each on 4 vCPUs (AMD EPYC, Intel Xeon).", "r²SCAN force constants in VASP, 7 runs (256 atoms): 1,858 to 4,150 s each on 32 vCPUs (AMD EPYC, Intel Xeon).", "the T-matrix, and the Boltzmann equation in phono3py, 3 runs: 299 to 374 s each on 16 vCPUs (AMD EPYC, Intel Xeon).", "the scattering's phase shifts, for any resonances, 3 runs: 69 to 76 s each on 16 vCPUs (AMD EPYC).", "HSE06 relaxation in VASP (72 atoms): 1,427 s on 16 vCPUs (AMD EPYC).", "HSE06 force constants in VASP, 2 runs (72 atoms): 2,350 to 6,900 s each on 16 vCPUs (Intel Xeon).", "PBEsol relaxation in VASP (72 atoms): 99 s on 16 vCPUs (Intel Xeon).", "PBEsol force constants in VASP (72 atoms): 656 s on 16 vCPUs (AMD EPYC)."]}